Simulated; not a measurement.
{"step": "C• + H₂O → C–OH + H", "site": "a dangling bond on C, backed by three Si", "place": "0.8 Å into the 4H-SiC from interface 2, the C face, (000-1), of 4H-SiC under SiO₂", "stack": "SiO₂ on the polar faces of 4H-SiC", "series": ["a molecule that passivates one dangling bond and frees an H atom (at H187, a dangling bond on C, backed by three Si) in a stack of SiO₂ on the polar faces of 4H-SiC, by the molecule", "the step X• + H₂O → X–OH + H (X is the site's own atom), at the dangling bonds in a stack of SiO₂ on the polar faces of 4H-SiC"], "model": "The clean cell has 282 atoms and is 11.1 × 11.1 Å in the plane. It repeats 15 Å of 4H-SiC and 11 Å of amorphous SiO₂, with no vacuum. In the plane the 4H-SiC has r²SCAN's lattice constant (a = 3.078 Å). The film is one small, fully bonded network of about 2.2 g/cm³, which stands in for the glass. Interface 1 has 11 Si–O bonds to the film, with one C adatom on three Si. Interface 2 has eight C–Si and three C–O bonds to the film. The cell is one of 48 networks that were annealed by switching bonds under a model of springs, with eight H atoms on chosen sorts of site. The learned potential PET-MAD relaxed the lowest, and r²SCAN chose among eight for a low energy, a clean gap, a small field in the channel and a usual density. The cell was aged until 47 anneals and pushes with PET-MAD proposed nothing that r²SCAN put 0.01 eV lower. r²SCAN then relaxed its atoms and its period. A real interface has many local structures, and this is only one.", "method": "Plane-wave PAW DFT in our DFT code, with waves that fade out about a cutoff of 510 eV and end at 561, the one k-point (¼, ¼, ¼) and 0.01 eV of Gaussian smearing. A model of springs sketched routes for this step, with its possible partners and the sides from which they meet. A learned potential followed those, and proposed 2 routes. The meta-GGA r²SCAN took a single point at each one's top, and relaxed the ends of each, with all atoms free in a fixed lattice. It ran a climbing-image nudged elastic band of five inner images on 2 of them, and the one with about the lowest top is given, with a preference for the named bonds and for low ends. The screened hybrid HSE06 then relaxed that route's ends and band again. The values in the double range-separated hybrid HISS and the long-range corrected hybrid LC-ωPBE are single points on HSE06's structures. The values in r²SCAN+rVV10 and the GGA RPBE are single points on r²SCAN's structures. The periodic images of each stage's fitted dipole are removed by this study's own model of layered dielectrics. Every functional's start, top and end were solved with a search for lower electronic states. This is one step at one site of one model, and another mechanism can be lower. The energies have no vibrations, tunnelling or temperature.", "known_errors": "Against 10 measured activation energies of H₂'s reaction with dangling bonds and of the H's loss, with zero-point terms, HSE06 was 0.35 eV off on average (16% of their size). That missed our marks, but beat predicting no change between like cases. The others' mean misses were: HISS 0.36 eV (17%), r²SCAN 0.39 eV (18%). At the Si and Ge of a channel, its barriers counted from H₂ in the gas were on average 0.33 eV too low (21%), and its energies to free an H atom 0.48 eV too high (18%). Some of the measured barriers count from H₂ dissolved in the oxide, which could move that first error by 0.1 eV (6%) either way. Those are all in Si, SiGe, SiC or SiO₂, and no other material's, passivant's or step's energy was checked. In 162 cases drawn at random, a wider search from another seed found a top over 0.1 eV lower in r²SCAN for 11, by up to 1.05 eV (65% of its barrier). In 124 cases, VASP's r²SCAN barrier on the same structures differed by 0.01 eV on average (0.9%). A site alone was relaxed once from the clean stack's structure, with no search for lower forms. ", "conventions": "The reaction energy is the end's less the start's. Each is this route's own local minimum, with the reactants or the products side by side, and their lowest form can lie well under it. Atoms keep their numbers in the clean stack, but for added ones and the site's own H, which follow those, and z runs across the layers. Each near atom is given in one periodic image, so a bond may cross the cell's edge. An IAO charge is an atom's charge in our DFT code's intrinsic atomic orbitals.", "bonds_in_HSE06": {"broken": ["O283–H285"], "formed": ["C2–O283"]}, "barrier_eV": {"HSE06": 2.43, "HISS": 2.69, "LC-ωPBE": 2.65, "r²SCAN": 2.35, "r²SCAN+rVV10": 2.32, "RPBE": 2.21}, "reverse_barrier_eV": {"HSE06": 0.87, "HISS": 1.04, "LC-ωPBE": 1.11, "r²SCAN": 0.7, "r²SCAN+rVV10": 0.7, "RPBE": 0.72}, "reaction_energy_eV": {"HSE06": 1.56, "HISS": 1.65, "LC-ωPBE": 1.53, "r²SCAN": 1.66, "r²SCAN+rVV10": 1.62, "RPBE": 1.49}, "eV over the neutral dangling bond alone and H₂O in the gas": {"start": {"HSE06": 0.57, "HISS": 0.47, "LC-ωPBE": 0.53, "r²SCAN": 0.32, "r²SCAN+rVV10": 0.07, "RPBE": 1.17}, "top": {"HSE06": 3.01, "HISS": 3.16, "LC-ωPBE": 3.18, "r²SCAN": 2.67, "r²SCAN+rVV10": 2.39, "RPBE": 3.38}, "end": {"HSE06": 2.14, "HISS": 2.12, "LC-ωPBE": 2.07, "r²SCAN": 1.98, "r²SCAN+rVV10": 1.69, "RPBE": 2.65}}, "agreement_of_the_functionals": {"spread_of_the_barrier": "0.48 eV, or 20% of HSE06's barrier", "all_give_the_reaction_energy_one_sign": true}, "paths": {"HSE06": {"distance_along_it_angstrom": [0.0, 0.69, 1.34, 1.92, 2.66, 3.44, 4.02], "uncorrected_energy_eV": [0.0, 0.08, 2.43, 1.92, 1.7, 1.59, 1.56], "lengths_angstrom": {"C2–O283": [2.37, 2.31, 1.6, 1.44, 1.44, 1.44, 1.44], "O283–H285": [0.96, 0.96, 1.43, 2.11, 2.78, 3.49, 3.99]}}, "r²SCAN": {"distance_along_it_angstrom": [0.0, 0.71, 1.34, 2.0, 2.61, 3.24, 3.95], "uncorrected_energy_eV": [0.0, 0.09, 2.35, 1.91, 1.76, 1.69, 1.66], "lengths_angstrom": {"C2–O283": [2.36, 2.3, 1.62, 1.46, 1.46, 1.46, 1.46], "O283–H285": [0.96, 0.96, 1.48, 2.23, 2.79, 3.35, 3.98]}}}, "hydrogen's_vibrations_in_r²SCAN": {"moving_atoms_with_all_others_held": ["H285"], "harmonic_modes_per_cm": {"start": [398, 1025, 3725], "top": ["893i", 367, 831], "end": [162, 246, 330]}, "zero_point_energy_to_add_eV": {"barrier": {"H": -0.245, "D": -0.173}, "reverse_barrier": {"H": 0.028, "D": 0.02}, "reaction_energy": {"H": -0.273, "D": -0.193}}}, "rates": {"about": "Estimates as (kT/h) exp(−barrier/kT), with any zero-point term above, and with no entropy or tunnelling. They are for atoms that already lie as at that end, so the supply of a reactant isn't in them. A barrier under 0.15 eV has none, nor has a path with no top between its ends, or an end that is held or that lies over a dip. The isotope ratio is from the harmonic partition functions of the modes above. An error of 0.1 eV is a factor of 18 at 125 °C, and of 6 at 400 °C.", "forward at 125 °C": {"log10_per_second": {"HSE06": -14.7, "HISS": -18.0, "LC-ωPBE": -17.5, "r²SCAN": -13.7, "r²SCAN+rVV10": -13.3, "RPBE": -12.0}, "spread_in_decades": 6.0, "rate_over_that_with_D_for_every_moving_H": 7.8}, "forward at 400 °C": {"log10_per_second": {"HSE06": -3.2, "HISS": -5.2, "LC-ωPBE": -4.9, "r²SCAN": -2.6, "r²SCAN+rVV10": -2.4, "RPBE": -1.6}, "spread_in_decades": 3.6, "rate_over_that_with_D_for_every_moving_H": 3.3}, "reverse at 125 °C": {"log10_per_second": {"HSE06": 1.6, "HISS": -0.6, "LC-ωPBE": -1.5, "r²SCAN": 3.7, "r²SCAN+rVV10": 3.7, "RPBE": 3.5}, "spread_in_decades": 5.2, "rate_over_that_with_D_for_every_moving_H": 1.2}, "reverse at 400 °C": {"log10_per_second": {"HSE06": 6.4, "HISS": 5.2, "LC-ωPBE": 4.6, "r²SCAN": 7.7, "r²SCAN+rVV10": 7.7, "RPBE": 7.5}, "spread_in_decades": 3.1, "rate_over_that_with_D_for_every_moving_H": 1.3}}, "electrons_in_HSE06": {"gap of 4H-SiC, eV": 3.13, "start": {"iao_charges": {"O283": -0.72, "H284": 0.37, "H285": 0.4, "C2": -0.84}, "hirshfeld_spins": {"C2": 0.56, "O283": 0.1}, "localised orbitals over the valence edge of 4H-SiC": [{"eV": 0.45, "spin": "up", "filling": 1.0, "largest_shares": {"C2": 0.47, "O283": 0.1}}, {"eV": 3.1, "spin": "down", "filling": 0.0, "largest_shares": {"C2": 0.46, "O283": 0.08}}]}, "top": {"iao_charges": {"O283": -0.56, "H284": 0.38, "H285": 0.06, "C2": -0.67}, "hirshfeld_spins": {"H285": 0.45, "C2": 0.15, "O283": 0.09}, "localised orbitals over the valence edge of 4H-SiC": [{"eV": 2.05, "spin": "up", "filling": 1.0, "largest_shares": {"H285": 0.48, "C2": 0.17, "O283": 0.1}}]}, "end": {"iao_charges": {"O283": -0.57, "H284": 0.38, "H285": 0.01, "C2": -0.57}, "hirshfeld_spins": {"H285": 0.82}, "localised orbitals over the valence edge of 4H-SiC": [{"eV": -1.24, "spin": "up", "filling": 1.0, "largest_shares": {"H285": 0.23}}]}}, "ends_in_HSE06": {"start": [{"atom": "O283", "bonds_angstrom": {"H285": 0.958, "H284": 0.968}, "bond_angles_degrees": [106.4]}, {"atom": "H284", "bonds_angstrom": {"O283": 0.968}}, {"atom": "H285", "bonds_angstrom": {"O283": 0.958}}, {"atom": "C2", "bonds_angstrom": {"Si17": 1.823, "Si16": 1.824, "Si19": 1.836}, "bond_angles_degrees": [114.2, 116.8, 118.4]}], "end": [{"atom": "O283", "bonds_angstrom": {"H284": 0.966, "C2": 1.438}, "bond_angles_degrees": [110.2]}, {"atom": "H284", "bonds_angstrom": {"O283": 0.966}}, {"atom": "H285", "bonds_angstrom": {}}, {"atom": "C2", "bonds_angstrom": {"O283": 1.438, "Si17": 1.871, "Si19": 1.891, "Si16": 1.903}, "bond_angles_degrees": [107.8, 107.9, 108.3, 108.3, 111.3, 113.2]}]}, "near_atoms_in_HSE06_angstrom": {"start": {"H285": [0.06, 0.38, 0.17], "O283": [0.3, 0.92, 0.92], "H284": [-0.32, 1.66, 0.92], "O266": [1.63, -1.23, 0.5], "O260": [-0.63, 1.57, -1.44], "O251": [-0.66, -2.5, 0.52], "O246": [-2.45, -0.68, 0.5], "Si206": [0.85, -2.5, 1.09], "C2": [-0.01, 0.27, 3.17], "O255": [3.05, 0.98, 0.37], "Si212": [0.61, 2.61, -1.75], "O275": [1.56, 2.87, -0.46], "O256": [-1.23, 3.0, 1.48], "Si195": [2.58, 2.45, 0.74], "O269": [-0.55, 0.32, -3.69], "Si16": [-0.45, -1.46, 3.57], "Si19": [1.73, 0.81, 3.4], "C11": [0.84, -2.63, 2.93], "Si17": [-1.31, 1.48, 3.59], "Si214": [-2.64, 3.19, 0.65], "C7": [2.15, 2.54, 2.66], "C13": [-2.99, 0.96, 2.97], "C3": [-0.95, 3.2, 2.91], "O239": [1.85, -3.12, -3.67], "C31": [-0.44, -1.45, 5.46], "C34": [1.73, 0.81, 5.35], "C32": [-1.3, 1.52, 5.46]}, "top, those over 0.1 Å from the start": {"H285": [0.0, 0.0, 0.0], "O283": [-0.07, 0.41, 1.37], "H284": [-0.42, 1.3, 1.18], "O266": [1.71, -1.31, 0.48], "O246": [-2.55, -0.75, 0.45], "C2": [-0.01, 0.31, 2.97], "O275": [1.45, 2.81, -0.34]}, "end, those over 0.1 Å from the start": {"H285": [0.37, -1.61, -1.95], "O283": [-0.11, 0.33, 1.5], "H284": [-0.4, 1.2, 1.18], "O260": [-0.67, 1.51, -1.36], "O246": [-2.56, -0.73, 0.45], "C2": [-0.03, 0.33, 2.93], "Si212": [0.58, 2.54, -1.67], "O275": [1.44, 2.79, -0.33]}}, "other_routes_in_r²SCAN": ["Its top lies 0.04 eV over the given one's."], "run_times": ["r²SCAN relaxation in our DFT code (282 atoms): 48 s on 16 vCPUs (AMD EPYC).", "r²SCAN single point with a search for lower states in our DFT code, 5 runs (281 to 284 atoms): 100 to 308 s each on 16 vCPUs (AMD EPYC, Intel Xeon).", "sketches of the reaction's routes from a model of springs: 4 s on 2 vCPUs (AMD EPYC).", "searches for saddles and their ends with a learned potential, and not DFT (284 atoms): 49 s on one shared H100.", "r²SCAN single point in our DFT code, 2 runs (284 atoms): 169 to 198 s each on 16 vCPUs (Intel Xeon).", "r²SCAN relaxation of a reaction's end in our DFT code, 5 runs (281 to 284 atoms): 99 to 236 s each on 16 vCPUs (AMD EPYC, Intel Xeon).", "r²SCAN elastic band in our DFT code, 2 runs (284 atoms): 2,911 to 3,077 s each on 16 vCPUs (Intel Xeon).", "HSE06 relaxation in our DFT code (282 atoms): 221 s on 16 vCPUs (AMD EPYC).", "HSE06 single point with a search for lower states in our DFT code, 2 runs (281 to 282 atoms): 29 to 31 s each on one H200.", "HSE06 relaxation of a reaction's end in our DFT code, 2 runs (284 atoms): 724 to 1,039 s each on 16 vCPUs (Intel Xeon).", "HSE06 elastic band in our DFT code (284 atoms): 165 s on one H100.", "HSE06 single point with a search for lower states in our DFT code, 3 runs (284 atoms): 895 to 1,192 s each on 32 vCPUs (AMD EPYC 9755).", "HSE06 relaxation of a reaction's end in our DFT code (281 atoms): 17 s on one H200.", "HISS single point with a search for lower states in our DFT code, 3 runs (284 atoms): 614 to 1,003 s each on 32 vCPUs (AMD EPYC, AMD EPYC 9755).", "HISS single point with a search for lower states in our DFT code, 2 runs (281 to 282 atoms): 43 to 53 s each on one H200.", "RPBE single point with a search for lower states in our DFT code, 5 runs (281 to 284 atoms): 92 to 364 s each on 16 vCPUs (AMD EPYC, AMD EPYC 9755, Intel Xeon).", "r²SCAN+rVV10 single point with a search for lower states in our DFT code, 5 runs (281 to 284 atoms): 80 to 262 s each on 16 vCPUs (AMD EPYC, Intel Xeon, Intel Xeon 6975P-C).", "LC-ωPBE single point with a search for lower states in our DFT code, 3 runs (284 atoms): 1,311 to 1,950 s each on 32 vCPUs (AMD EPYC, Intel Xeon).", "LC-ωPBE single point with a search for lower states in our DFT code, 2 runs (281 to 282 atoms): 65 to 68 s each on one H200.", "r²SCAN displacements of hydrogen in our DFT code, 3 runs (284 atoms): 390 to 646 s each on 16 vCPUs (AMD EPYC 9755, Intel Xeon)."]}